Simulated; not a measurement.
{"formula": "LaAgSe2", "space_group": "Cc", "property": "orbital make-up of the electronic states", "method": {"name": "r²SCAN+rVV10, with Löwdin's projections of the states", "program": "our DFT code", "known_error": "In our tests on 61 crystals, our DFT code and VASP agreed within 0.05 eV on a centre and 1 point on a share nine times in ten, but another choice of orbitals often changes a share by 10 to 60% of itself, and typically moves a centre by 0.1 eV, or by 0.3 for an early metal's d and 0.7 for a metal's p."}, "notes": ["Our DFT code projects the states on free atoms' orbitals, made orthogonal by Löwdin's method, and our own script averages over energy, so counts and shares are approximate.", "A shell's centre is the mean energy of the middle 80% of its filled states, over all its element's atoms, and its marks are the means around their 10% and 90% points. Its count includes its share of the bonds, so a formally empty shell has one too.", "Energies are from the valence-band top, and states are counted down to −12 eV, or −17 for La 5d and Se 4p. A shell may have gaps between its marks, so its centre is a mean and needn't be a level. Weight in a distant band can pull a mark far out, and the centre too.", "The shares of the highest filled and the lowest empty state are means over any states that are degenerate with them. Those within 0.3 eV can differ, since a flatter band nearby can outweigh that state.", "The rest of the states lies in shells that aren't named, such as most elements' outer s, or in no orbital, as between the atoms. At the lowest empty state it is so large that the named shells are a poor description. Most metals' empty p shells aren't projected on, so their neighbours' counts and shares take in part of that weight.", "The d shell of La is wide enough to take in part of the neighbours' states, so its weight in the filled states can be too high.", "The f shell of La is empty in the free atom, so its count is mixed in from other states, and its weight in the filled states depends much on the projection.", "r²SCAN puts the empty f levels of La too low, so their share of the lowest empty states can be too high.", "These states are calculated without spin–orbit coupling, which would split Se 4p.", "The remaining notes are on the crystal's structure and ground state.", "r²SCAN+rVV10 puts Cu's and Ag's filled d levels too high, so such a compound's gap is typically 0.6 to 1.1 eV too narrow, and can close."], "caution": "The crystal's structure or ground state is in some doubt; see the notes after the results.", "structure": {"cell": {"a": 8.464, "b": 8.296, "c": 7.545, "beta": 123.3}, "sites": [["Ag", "4a", 0, 0.1503, 0], ["La", "4a", 0.1309, 0.3711, 0.6049], ["Se", "4a", 0.3656, 0.3759, 0.083], ["Se", "4a", 0.3828, 0.1099, 0.6328]], "relaxed_in": "r²SCAN+rVV10", "starting_structure": "a calculated one from the Alexandria database"}, "values": {"filled_shells": {"Ag 4d": {"electrons_per_atom": 9.9, "centre_eV": -3.51, "lower_mark_eV": -4.2, "upper_mark_eV": -1.9}, "La 5d": {"electrons_per_atom": 1.8, "centre_eV": null, "lower_mark_eV": null, "upper_mark_eV": -1.4}, "La 4f": {"electrons_per_atom": 0.2, "centre_eV": -1.5, "lower_mark_eV": -3.3, "upper_mark_eV": -0.7}, "Se 4p": {"electrons_per_atom": 4.7, "centre_eV": -2.37, "lower_mark_eV": -4.2, "upper_mark_eV": -0.9}}, "shares_within_0.3_eV_of_the_valence_band_top_percent": {"Se 4p": 75, "Ag 4d": 19, "La 5d": 2, "La 4f": 2, "the rest": 2}, "shares_within_0.3_eV_of_the_conduction_band_bottom_percent": {"La 5d": 65, "La 4f": 9, "Se 4p": 7, "Ag 4d": 2, "the rest": 17}, "shares_of_the_highest_filled_state_percent": {"Se 4p": 78, "Ag 4d": 18, "La 4f": 2, "La 5d": 1, "the rest": 1}, "shares_of_the_lowest_empty_state_percent": {"La 5d": 8, "Se 4p": 6, "Ag 4d": 1, "La 4f": 1, "the rest": 84}}, "ground_state": {"method": "r²SCAN+rVV10", "program": "our DFT code", "energy_above_hull_meV_per_atom": 103, "magnetic_order": "none"}, "notes_on_the_results": {"notes": ["Part of La 5d lies far down, among the s bands, which pull its lower mark down to −11.4 eV, and can pull its centre too, which comes out at −3.47 eV, so neither is given as a value.", "The remaining notes are on the crystal's structure and ground state.", "The crystal's relaxation moved far from the starting structure.", "Another structure of this formula, one built by analogy with a form of LaCuSe₂, in space group P2_1/c, lies 102 meV per atom below the crystal."]}, "run_times": {"this_property": ["Our DFT code, r²SCAN+rVV10 single point with density of states (8 atoms, 100 k-points, 1,089-point k-mesh for the density of states): 88 s on 16 vCPUs (Intel Xeon)."]}}